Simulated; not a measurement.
{"formula": "Ti2Co5ZnB2", "space_group": "P4/mbm", "property": "magnetic ground state among collinear orders", "method": {"name": "r²SCAN", "program": "dft", "known_error": "On metals of V to Ni other than oxides and halides in our tests, it told rightly whether a magnet has a net moment or is an antiferromagnet in 82 of 96, made strong magnets' net moments 14% too large on average, and gave moments to 13 of 22 that have no magnetic order. Its competing phases and elements may have used any of our builds. Put on one zero, their energies agreed within 0.13 meV per atom in nine of ten, but about one magnetic run in fifty ended in another state."}, "notes": ["The moments are spins alone, and a site's is that within a sphere whose radius is about 0.4 of its atom's shortest bond.", "A label such as Co2 counts that element's sites, in the structure's order.", "r²SCAN puts the magnetic metals Cr, Fe and Co too low in energy beside many of their compounds, so one that has been made can seem unstable, most of all where that element is among its competing phases.", "Plain r²SCAN's moments in the antiferromagnetic metals that we tested were about right where the measured ones are large, but 1 to 2 μB too high where those are about 2 μB or less. Plain r²SCAN also gives moments, small or large, to many metals that have no magnetic order."], "caution": "Some of these results are doubtful; see the notes after them.", "structure": {"cell": {"a": 8.431, "c": 2.931}, "sites": [["Ti", "4g", 0.1756, 0.6756, 0], ["Co", "2c", 0, 0.5, 0.5], ["Co", "8j", 0.0702, 0.2205, 0.5], ["Zn", "2a", 0, 0, 0], ["B", "4g", 0.3789, 0.8789, 0]], "relaxed_in": "r²SCAN", "starting_structure": "a calculated one from the Alexandria database"}, "values": {"magnetic_order": "antiferromagnetic", "kind_of_order_is_decided_in_this_method": true, "net_moment_μB_per_formula_unit": 0.0, "site_moments_μB": {"Co2": [0.62, -0.62]}, "list_of_orders": [{"order": "the ground state's order (spins opposed in all of the Co2–Co2 pairs at 2.48 Å and all at 2.75 Å)", "energy_meV_per_magnetic_atom": -8.1}, {"order": "spins opposed in none of the Co2–Co2 pairs at 2.48 Å and all at 2.75 Å (0.4 μB on Co)", "energy_meV_per_magnetic_atom": -4.2}, {"order": "spins opposed in none of the Co2–Co2 pairs at 2.48 Å and half at 2.75 Å (0.4 μB on Co)", "energy_meV_per_magnetic_atom": -2.9}, {"order": "no moments", "energy_meV_per_magnetic_atom": 0}]}, "ground_state": {"method": "r²SCAN", "program": "dft", "energy_above_hull_meV_per_atom": 20}, "notes_on_the_results": {"notes": ["By their coarse meshes of k-points, the list's energies can be several meV off.", "Spins are opposed in all of the Co2–Co2 pairs at 2.49 Å and in all at 2.76 Å. DFT often gives a metal weak moments that the real one lacks, so this one's may not be real.", "This is the lowest state found from 11 collinear starts. The list's distances and energies, per magnetic atom, are from rougher runs with fewer k-points, on the structure relaxed from parallel spins. With the two compared states relaxed and with the full k-points, this state lies 10.2 meV per magnetic atom below the state without moments. The atoms that count as magnetic here are 4/5 of the Co."]}}